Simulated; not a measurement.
{"formula": "In2Ga3P3S3", "space_group": "Pmm2", "property": "large polarons", "method": {"name": "r²SCAN, by Fröhlich's model and Feynman's solution of it, from the band masses, the Born charges and the vibrations at Γ", "program": "dft", "known_error": "In our tests on six simple semiconductors and halides, the electrons' coupling lay within 20% of the value that follows from measurements in five (listed by Devreese, arXiv:cond-mat/0004497) and was half of it in CuCl (whose measured phonon we took from memory), and holes, edges of d or f bands and compounds of Pb, Bi or Po weren't tested."}, "notes": ["Spin–orbit coupling is left out. Where an edge is made of the levels of In, other than s levels, it can change that carrier's mass severalfold, and the other values change with the mass.", "Masses are in electron masses, at the polar phonons' energy from each band edge, and α is the Fröhlich coupling. The model leaves out short-range forces, which can trap a carrier whatever its α.", "Here k is in the reciprocal vectors of the cell that is given.", "The remaining notes are on the crystal's structure and ground state.", "The gap in r²SCAN is typically 20 to 30% too narrow, by our tests."], "caution": "Some of these results are doubtful; see the notes after them.", "structure": {"cell": {"a": 3.898, "b": 11.933, "c": 5.485}, "sites": [["In", "2g", 0, 0.3367, 0], ["Ga", "1a", 0, 0, 0.0151], ["Ga", "2h", 0.5, 0.1587, 0.5104], ["P", "1c", 0.5, 0, 0.7684], ["P", "2g", 0, 0.1603, 0.2655], ["S", "1b", 0, 0.5, 0.2535], ["S", "2h", 0.5, 0.3288, 0.7096]], "relaxed_in": "r²SCAN", "starting_structure": "a calculated one, made by putting other elements into a structure from the Materials Project or the Crystallography Open Database and relaxing it with the learned potential PET-OMat"}, "values": {"electron_frohlich_coupling": null, "electron_polaron_binding_meV": null, "electron_polaron_mass_m_e": null, "hole_frohlich_coupling": null, "hole_polaron_binding_meV": null, "hole_polaron_mass_m_e": null, "mean_longitudinal_polar_phonon_meV": null}, "ground_state": {"method": "r²SCAN", "program": "dft", "energy_above_hull_meV_per_atom": 32, "magnetic_order": "none"}, "notes_on_the_results": {"notes": ["A polar vibration is so soft that the coupling depends on small errors in the forces. The lowest polar one lies at 33 cm⁻¹, and its kinetic energy is 93% S. Adding (2.5 meV)² to the square of each vibration's energy changes the coupling by more than our limit of 8%.", "ε∞ is 7.24 and ε₀ is 13.0, and 1/ε∞ − 1/ε₀, as a mean over directions, is 0.0579. The longitudinal polar modes that screen most lie between 5 and 48 meV. One mean stands for them only roughly. Of all this, only ε∞ counts as a value.", "Electrons, at Γ: the conductivity mass is 0.18, and α uses ⟨√m⟩² = 0.18. Summed over the polar modes, α is 0.75, and with a mean phonon of 19 meV the length √(ħ/2mω) is 34.0 Å. The polaron is bound by 14.1 meV, and its mass is 0.20. None of these numbers for the electrons counts as a value, since they rest on that soft vibration.", "Holes, at the zone-boundary point k = (0, 0.5, 0): the conductivity mass is 1.3, and α uses ⟨√m⟩² = 2.1. Summed over the polar modes, α is 2.12, and with a mean phonon of 22 meV the length √(ħ/2mω) is 9.3 Å. The polaron is bound by 46.9 meV, and its mass is 3.5. With the band's anisotropy, the coupling is taken to add to the polaron's mass as α = 4.18 would in a round band. By direction and band, the masses run from about 0.48 to 21 or more, so one mass stands for them only roughly. None of these numbers for the holes counts as a value, since they rest on that soft vibration."]}, "run_times": {"this_property": ["r²SCAN DFPT Γ-point phonons, permittivity and Born charges with their ground state (11 atoms, 64 k-points, 216-point k-mesh for the density and further k-points of its own for the field's response): 1.7 min on 16 vCPUs (Intel Xeon).", "r²SCAN DFPT Γ-point phonons with their ground state (11 atoms, 240 k-points): 2.2 min on 16 vCPUs (Intel Xeon).", "r²SCAN single point with band energies, 7 runs (11 atoms, 40 k-points): from 8 s (bands at 2 k-points) to 30 s (bands at 56 k-points) on 4 vCPUs (Intel Xeon), summing to 1.8 min.", "Together these used 69 vCPU-minutes."]}}